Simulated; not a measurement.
{"formula": "Dy3Cu4Sn4", "space_group": "Immm", "property": "Mössbauer parameters", "of": {"nucleus": "119Sn"}, "method": {"name": "r²SCAN", "program": "our DFT code", "known_error": "In our tests its isomer shifts missed 27 measured ones by 0.12 mm/s on average, and its splittings were typically a quarter off, and too large for tin(II)."}, "notes": ["The parameters are for atoms at rest. Velocities are for the γ ray of 23.87 keV. The splitting has the sign of eQVzz, for the excited level's tabulated quadrupole moment Q of −132 mb (Stone, IAEA, INDC(NDS)-0833, 2021). A site's number counts its element's sites in the structure's order.", "The isomer shift is against CaSnO₃ or SnO₂, from the density at the nucleus by a straight line that is fitted to the measured shifts of 27 sites. How well it ranks similar crystals hasn't been tested. Any hyperfine field from the 4f moments of Dy is left out.", "Spin–orbit coupling is left out, which can move the gradients at and beside Sn. In our tests it moved some heavy elements' by next to nothing, and Bi's in Bi₂Se₃ by over half.", "The remaining notes are on the crystal's structure and ground state.", "Dy is calculated as trivalent, with its 4f electrons held in the core, so their moment and levels are left out. Its PAW file is pslibrary's, regenerated with an added f projector that was set by agreement with VASP.", "The ground state's values with spin–orbit coupling are our DFT code's without it, plus the changes that VASP finds in r²SCAN, since our DFT code can't add it with our PAW files that hold 4f electrons in the core."], "structure": {"cell": {"a": 4.441, "b": 6.912, "c": 14.623}, "sites": [["Dy", "2a", 0, 0, 0], ["Dy", "4j", 0.5, 0, 0.3682], ["Cu", "8l", 0, 0.3132, 0.3295], ["Sn", "4h", 0, 0.2026, 0.5], ["Sn", "4i", 0, 0, 0.2164]], "relaxed_in": "r²SCAN", "starting_structure": "a calculated one from the Materials Project"}, "values": {"sites": {"Sn1": {"isomer_shift_mm_per_s": 1.76, "quadrupole_splitting_mm_per_s": -0.91, "Vzz_1e21_V_per_m2": 10.6, "asymmetry": 0.45, "Vzz_axis": "along b (towards a neighbouring Sn)"}, "Sn2": {"isomer_shift_mm_per_s": 1.58, "quadrupole_splitting_mm_per_s": -0.96, "Vzz_1e21_V_per_m2": 11.0, "asymmetry": 0.57, "Vzz_axis": "along b"}}, "mean_isomer_shift_mm_per_s": 1.67}, "ground_state": {"method": "r²SCAN", "program": "our DFT code", "energy_above_hull_meV_per_atom": 0, "magnetic_order_without_4f_moments": "none"}, "notes_on_the_results": {"notes": ["By Löwdin's projections, Sn1's valence shell holds 1.34 s and 3.21 p electrons, of which the p orbital along the axis of Vzz holds 0.93 electrons, and the two across it 1.14 each on average; Sn2's valence shell holds 1.40 s and 3.45 p electrons, of which the p orbital along the axis of Vzz holds 1.09 electrons, and the two across it 1.18 each on average. These counts move charge from anions to cations, so they compare only between sites with like neighbours, and to about 0.03 electron. In our tests such counts followed large changes of a gradient, but not always those of about 10%. In a few test crystals an s electron was worth about +3.6 mm/s of shift, and a p electron −0.4."]}, "run_times": {"this_property": ["Our DFT code, r²SCAN single point with electric field gradients (11 atoms, 960 k-points): 17 s on 16 vCPUs (AMD EPYC).", "Our DFT code, r²SCAN single point with electric field gradients (11 atoms, 432 k-points): 34 s on 4 vCPUs (AMD EPYC).", "Our DFT code, r²SCAN single point (11 atoms, 432 k-points): 47 s on 4 vCPUs (AMD EPYC).", "Together these used 9.9 vCPU-minutes."]}}